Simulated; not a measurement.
{"formula": "Li17Ag3Sn6", "space_group": "P31m", "property": "electric field gradients and quadrupole couplings", "method": {"name": "r²SCAN", "program": "dft", "known_error": "In our tests on 74 crystals, 83 quadrupole couplings of various elements lay typically 10% from the measured ones, and within 25% four times in five, though small ones can be far off."}, "notes": ["The gradients are for atoms at rest. Vzz is the tensor's principal value of largest size. A coupling is the size of eQVzz/h, for the isotope's tabulated quadrupole moment Q (Stone, IAEA, INDC(NDS)-0833, 2021). A site's number counts its element's sites in the structure's order.", "Spin–orbit coupling is left out, which can move the gradients at and beside Sn. In our tests it moved some heavy elements' by next to nothing, and Bi's in Bi₂Se₃ by over half."], "caution": "Some of these results are doubtful; see the notes after them.", "structure": {"cell": {"a": 8.021, "c": 8.552}, "sites": [["Li", "1a", 0, 0, 0], ["Li", "2b", "1/3", "2/3", 0.235], ["Li", "2b", "1/3", "2/3", 0.5643], ["Li", "3c", 0.2971, 0, 0.5545], ["Li", "3c", 0.3098, 0, 0.2325], ["Li", "3c", 0.6487, 0, 0.0581], ["Li", "3c", 0.6621, 0, 0.7356], ["Ag", "1a", 0, 0, 0.3765], ["Ag", "2b", "1/3", "2/3", 0.8994], ["Sn", "3c", 0.3219, 0, 0.8925], ["Sn", "3c", 0.6481, 0, 0.3948]], "relaxed_in": "r²SCAN", "starting_structure": "a measured one from the Crystallography Open Database"}, "values": {"sites": {"Li1": {"Vzz_1e21_V_per_m2": 0.1, "asymmetry": 0.0, "Vzz_axis": "along c", "isotope": "7Li", "quadrupole_coupling_size_MHz": 0.096, "highest_NQR_line_MHz": 0.048}, "Li2": {"Vzz_1e21_V_per_m2": 0.02}, "Li3": {"Vzz_1e21_V_per_m2": 0.02}, "Li4": {"Vzz_1e21_V_per_m2": -0.06, "asymmetry": 0.81, "Vzz_axis": "at 25° to its shortest bond (to Li)", "isotope": "7Li", "quadrupole_coupling_size_MHz": 0.059, "highest_NQR_line_MHz": 0.032}, "Li5": {"Vzz_1e21_V_per_m2": -0.05, "asymmetry": 0.53, "Vzz_axis": "at 22° to its shortest bond (to Li)", "isotope": "7Li", "quadrupole_coupling_size_MHz": 0.045, "highest_NQR_line_MHz": 0.024}, "Li6": {"Vzz_1e21_V_per_m2": -0.04, "asymmetry": 0.3, "Vzz_axis": "at 18° to its shortest bond (to Li)", "isotope": "7Li", "quadrupole_coupling_size_MHz": 0.042, "highest_NQR_line_MHz": 0.021}, "Li7": {"Vzz_1e21_V_per_m2": -0.04}, "Ag1": {"Vzz_1e21_V_per_m2": 11.2, "asymmetry": 0.0}, "Ag2": {"Vzz_1e21_V_per_m2": 10.5, "asymmetry": 0.0}, "Sn1": {"Vzz_1e21_V_per_m2": -6.38, "asymmetry": 0.21}, "Sn2": {"Vzz_1e21_V_per_m2": -12.1, "asymmetry": 0.34}}}, "ground_state": {"method": "r²SCAN", "program": "dft", "energy_above_hull_meV_per_atom": 13, "magnetic_order": "none"}, "notes_on_the_results": {"notes": ["At Ag1, Ag2, Sn1 and Sn2, a coarser mesh of k-points may change the gradient by up to a quarter, or by 0.04 × 10²¹ V/m² where it is small.", "At Li2 the asymmetry comes out as 0.00, with Vzz along c (along its bonds to Ag and Li), and 7Li's coupling and highest NQR line as 0.024 and 0.012 MHz. Only Vzz is given as a value, and it shows only that the gradient is near zero, since in a metal so small a one may be mostly the k-mesh's noise.", "At Li3 the asymmetry comes out as 0.00, with Vzz along c (along its bonds to Ag and Li), and 7Li's coupling and highest NQR line as 0.018 and 0.009 MHz. Only Vzz is given as a value, and it shows only that the gradient is near zero, since in a metal so small a one may be mostly the k-mesh's noise.", "At Li7 the asymmetry comes out as 0.57, with Vzz along c (along its bonds to Li and Sn), and 7Li's coupling and highest NQR line as 0.035 and 0.018 MHz. Only Vzz is given as a value, and it shows only that the gradient is near zero, since in a metal so small a one may be mostly the k-mesh's noise.", "Where the asymmetry is near 1, Vzz's sign and axis say little."]}, "run_times": {"this_property": ["r²SCAN single point with electric field gradients, 2 runs (26 atoms): 15 s (5×5×5 k-mesh) and 27 s (294 k-points) on 16 vCPUs (AMD EPYC)."]}}